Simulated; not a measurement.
{"formula": "Ag6S2F3", "space_group": "P-1", "property": "electric field gradients and quadrupole couplings", "method": {"name": "r²SCAN", "program": "dft", "known_error": "In our tests on 74 crystals, 83 quadrupole couplings of various elements lay typically 10% from the measured ones, and within 25% four times in five, though small ones can be far off."}, "notes": ["The gradients are for atoms at rest. Vzz is the tensor's principal value of largest size. A coupling is the size of eQVzz/h, for the isotope's tabulated quadrupole moment Q (Stone, IAEA, INDC(NDS)-0833, 2021). A site's number counts its element's sites in the structure's order."], "caution": "Some of these results are doubtful; see the notes after them.", "values": {"sites": {"Ag1": {"Vzz_1e21_V_per_m2": -7.63, "asymmetry": 0.43}, "Ag2": {"Vzz_1e21_V_per_m2": -10.6, "asymmetry": 0.56}, "Ag3": {"Vzz_1e21_V_per_m2": 7.06, "asymmetry": 0.81}, "S": {"Vzz_1e21_V_per_m2": 3.83, "asymmetry": 0.93, "Vzz_axis": "at 27° to its shortest bond (to Ag)", "isotope": "33S", "quadrupole_coupling_size_MHz": 6.42, "highest_NQR_line_MHz": 3.64}, "F1": {"Vzz_1e21_V_per_m2": -6.51, "asymmetry": 0.37}, "F2": {"Vzz_1e21_V_per_m2": 7.73, "asymmetry": 0.3}}}, "structure": {"cell": {"a": 4.708, "b": 4.871, "c": 8.86, "alpha": 105.75, "beta": 102.97, "gamma": 92.93}, "sites": [["Ag", "2i", 0.1359, 0.5286, 0.8744], ["Ag", "2i", 0.247, 0.7463, 0.4488], ["Ag", "2i", 0.4088, 0.1287, 0.2272], ["S", "2i", 0.4183, 0.6215, 0.2067], ["F", "1a", 0, 0, 0], ["F", "2i", -0.003, 0.8056, 0.6275]], "relaxed_in": "r²SCAN", "starting_structure": "a calculated one from the Alexandria database"}, "ground_state": {"method": "r²SCAN", "program": "dft", "energy_above_hull_meV_per_atom": 44, "magnetic_order": "none"}, "notes_on_the_results": {"notes": ["By Löwdin's projections, S's p orbital along the axis of Vzz holds 1.56 electrons, and the two across it 1.64 each on average. These counts move charge from anions to cations, so they compare only between sites with like neighbours, and to about 0.03 electron. In our tests an imbalance of under 0.2 electron followed the gradient poorly.", "At Ag1, Ag2, Ag3, F1 and F2, a coarser mesh of k-points may change the gradient by up to a quarter, or by 0.04 × 10²¹ V/m² where it is small.", "Where the asymmetry is near 1, Vzz's sign and axis say little."]}, "run_times": {"this_property": ["r²SCAN single point with electric field gradients, 2 runs (11 atoms): 19 s (540 k-points) and 27 s (1,056 k-points) on 16 vCPUs (AMD EPYC).", "r²SCAN single point (11 atoms, 540 k-points): 31 s on 16 vCPUs (AMD EPYC).", "Together these used 21 vCPU-minutes."]}}